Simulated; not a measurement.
{"formula": "K2PdF6", "space_group": "P-3m1", "property": "Seebeck coefficient against doping and temperature", "of": {"carriers": "electrons"}, "method": {"name": "Boltzmann equation at a constant relaxation time, on r²SCAN's bands with spin–orbit coupling", "program": "The DFT code and BoltzTraP2 26.3.1", "known_error": "In our only tests with gaps over 1 eV in r²SCAN, on three oxides and TiCoSb, whose gaps reach 2.2 eV, it fell short of all 14 measured coefficients, typically by a third."}, "notes": ["BoltzTraP2 interpolated the bands from 66 k-points that symmetry leaves distinct, and misses further points near the edges by about 1 meV.", "Each mass is that of one parabolic band with as many electrons and the same conductivity or Seebeck coefficient.", "While one sign of carrier conducts, the coefficient depends on how the relaxation time changes with energy, and not on its length. The second set of values has scattering in proportion to the density of states, which in doped crystals missed measurements by more, nearly always falling short, and sometimes had the wrong sign.", "Doping only moves the Fermi level in the static crystal's bands, which is crude at 10²¹ per cm³. Phonon drag and polarons are left out, and whether the crystal can be so doped or so heated isn't calculated.", "The remaining notes are on the crystal's structure and ground state.", "In our tests on compounds of Rh, Ir, Pd, Pt or Au with oxygen or a halogen, the gap in r²SCAN was typically 30 to 50% narrower than HSE06's, which may itself be too wide."], "caution": "Some of these results are doubtful; see the notes after them.", "values": {"net_doping_per_cm3": [1e+18, 1e+19, 1e+20, 1e+21], "seebeck_coefficient_microvolt_per_K": {"300 K": [-793, -594, -396, -197], "600 K": [-832, -633, -434, -234], "900 K": [-849, -650, -452, -251]}, "seebeck_coefficient_with_scattering_by_density_of_states_microvolt_per_K": {"300 K": [-770, -572, -374, -183], "600 K": [-836, -637, -439, -241], "900 K": [-856, -658, -459, -260]}, "seebeck_coefficient_by_axis_microvolt_per_K": {"a": {"300 K": [-793, -595, -396, -198], "600 K": [-832, -633, -435, -234], "900 K": [-849, -650, -452, -251]}, "c": {"300 K": [-769, -571, -373, -179], "600 K": [-818, -620, -421, -221], "900 K": [-845, -647, -448, -249]}}, "conductivity_over_relaxation_time_1e18_per_ohm_m_s": {"300 K": [0.0063, 0.063, 0.63, 6.0], "600 K": [0.0046, 0.046, 0.45, 4.3], "900 K": [0.0035, 0.035, 0.35, 3.3]}, "conductivity_over_relaxation_time_by_axis_1e18_per_ohm_m_s": {"a": {"300 K": [0.0094, 0.094, 0.93, 8.9], "600 K": [0.0068, 0.068, 0.67, 6.4], "900 K": [0.0052, 0.052, 0.51, 4.9]}, "c": {"300 K": [0.00026, 0.0026, 0.026, 0.23], "600 K": [0.00016, 0.0016, 0.016, 0.15], "900 K": [0.00012, 0.0012, 0.012, 0.11]}}, "fermi_level_above_the_conduction_band_bottom_eV": {"300 K": [-0.19, -0.13, -0.07, 0.0], "600 K": [-0.42, -0.3, -0.18, -0.05], "900 K": [-0.66, -0.48, -0.3, -0.12]}, "conductivity_mass_in_electron_masses": {"300 K": [4.4, 4.4, 4.5, 4.7], "600 K": [6.2, 6.2, 6.2, 6.5], "900 K": [8.1, 8.1, 8.1, 8.5]}, "seebeck_mass_in_electron_masses": {"300 K": [10, 10, 10, 9.4], "600 K": [6.9, 6.9, 6.8, 6.4], "900 K": [5.2, 5.2, 5.2, 4.9]}, "highest_power_factor_over_relaxation_time_1e10_W_per_m_K2_s": {"300 K": 23, "600 K": 24, "900 K": 21}, "doping_at_that_power_factor_per_cm3": {"300 K": 1e+21, "600 K": 1e+21, "900 K": 1e+21}, "seebeck_coefficient_at_that_power_factor_microvolt_per_K": {"300 K": -197, "600 K": -234, "900 K": -251}, "gap_of_these_bands_eV": 2.59}, "structure": {"cell": {"a": 5.709, "c": 4.616}, "sites": [["K", "2d", "1/3", "2/3", 0.2835], ["Pd", "1a", 0, 0, 0], ["F", "6i", 0.1627, 0.8373, 0.7736]], "relaxed_in": "r²SCAN", "starting_structure": "a calculated one from the Materials Project"}, "ground_state": {"method": "r²SCAN", "program": "dft", "energy_above_hull_meV_per_atom": 0, "magnetic_order": "none"}, "notes_on_the_results": {"notes": ["The bands have a gap of 2.59 eV, against a gap of 2.61 eV without spin–orbit coupling.", "Within 0.3 eV of their bottom, the conduction bands have minima at L (3 valleys). Valleys with a barrier of under 15 meV between them count as one.", "The values without an axis are for grains of all orientations side by side. It can conduct under 5% as well along c as it does at best, so the coefficient there is of little use.", "The highest power factor is sought among the dopings of 10¹⁷ to 10²¹ per cm³ that give the coefficient the carriers' own sign, and leave the Fermi level within 0.5 eV of the gap. At 300, 600 and 900 K it is still rising at one of those limits.", "The remaining notes are on the crystal's structure and ground state.", "Learned potentials relaxed some other structures of this formula and put them higher, and DFT didn't calculate them, so one may still be lower."]}, "run_times": {"this_property": ["r²SCAN+SOC single point with band energies, 2 runs (9 atoms, 80 k-points): 9 s (bands at 51 k-points) and 9 s (bands at 47 k-points) on 16 vCPUs (AMD EPYC).", "BoltzTraP2, band interpolation and Boltzmann transport (9 atoms, 5 bands, 66 irreducible k-points): 4 s on 4 vCPUs (AMD EPYC).", "BoltzTraP2, band interpolation and search for valleys (9 atoms, 5 bands, 66 irreducible k-points): 2 s on 4 vCPUs (AMD EPYC).", "Together these used 5.2 vCPU-minutes."]}}